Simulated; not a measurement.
{"material": "Nb₃Au₂ on AlGaSb₂(001)", "family": "metallic compounds on III–V and II–VI semiconductors", "design": {"semiconductor": "AlGaSb2", "face": "(001)", "contact": "Nb3Au2"}, "name": "Nb₃Au₂ on AlGaSb₂(001)", "semiconductor": "AlGaSb2", "semiconductor_face": "(001)", "contact": "Nb3Au2", "contact_structure": "relaxed from COD 1510447", "contact_space_group": "I4/mmm", "spin": "none, so any magnetic order is left out", "terminating_element": null, "segregated_element": null, "method": "Periodic cells of alternating semiconductor and contact, each with two interfaces and its own orientation of the contact, which takes the strain. The learned potential PET-MAD chose each cell's endings and arrangement. Our DFT code then relaxed all but the semiconductor's middle in r²SCAN (PAW, 480 eV). A barrier joins r²SCAN's Fermi level to the bulk's HSE06 band edges through the electrostatic potential in that middle, with spin–orbit coupling in the valence edge. It and the interface energy are means of the cell's two interfaces. The interface energy is against the bulk semiconductor and the strained contact, whose strain energy is the learned potential's, at the chemical potentials given, which are in the middle of any range that is left free, and against the pure element for any added atoms. That with no reservoir has each cell at the potentials that favour it least, of those that the two crystals allow with the difference between the two mixed elements held as given. A relaxation has settled once its forces are under 0.12 eV/Å and the next step promises under 0.03 eV, or once they are under 0.35 eV/Å and two steps have gained under 0.03 eV.", "check_against_measurements": {"summary": "This method failed its comparison with measurements on such contacts. Against 47 published barriers of cleanly laid contacts on III–V crystals, nearly all pure metals and two on an antimony-covered face, it was 0.30 eV off (root mean square), and 0.19 eV too low on average. The difference between two contacts on one crystal was 0.22 eV off, which is worse than the 0.17 eV of predicting none, though the difference between two semiconductors under one metal did beat that. These compounds, the ordered alloys and interface energies are unchecked. So these values are this method's, and aren't known to be a real contact's.", "properties": {}}, "notes": ["every interface is clean and at 0 K; the search lets the outer 3 to 4 Å of each crystal mix, which for a reactive metal can take up most or all of the contact, as that may be only 11 Å thick", "the search is short and can miss the lowest arrangement, and the barriers have no image lowering or band bending", "the k-mesh is shifted to leave out the zone's centre, so states at a band's very edge aren't sampled; a negative barrier means that the Fermi level lies in the band, and its size is rough", "VASP supplied the band edges' small steps from the k-mesh to the true extrema, and the spin–orbit shift", "the two mixed elements' chemical potentials differ as the energies of formation of AlSb and GaSb do, or as nearly as the contact allows", "AlGaSb₂ is an ordered crystal, which stands for the alloy with equal parts", "a parent compound's calculated gap is 0.2 to 0.4 eV too narrow, so this crystal's is probably narrower than the real alloy's"], "caution": "Some of these results are doubtful; see the notes after them.", "electron_barrier_eV": 0.48, "hole_barrier_eV": 0.37, "hse06_band_gap_eV": 0.85, "interface_energy_J_per_m2": 0.8, "interface_energy_with_no_reservoir_J_per_m2": 1.29, "values_are": "means over the cells", "cells_without_a_result": 0, "barrier_standard_error_eV": 0.1, "barrier_standard_error_is": "from the 0.14 eV by which such a contact's cells usually scatter", "chemical_potentials_against_the_elements_eV": {"Al": -0.3, "Ga": -0.23, "Sb": -0.23, "Nb": -0.16, "Au": -0.24}, "cells": [{"contact_face": "(001)", "contact_strains_percent": [1.3, 1.3], "area_angstrom2": 95.0, "formula": "Al27Au48Ga20Nb48Sb40", "electron_barrier_eV": 0.44, "hole_barrier_eV": 0.4, "interface_energy_J_per_m2": 0.87, "k_mesh": [4, 4, 1], "largest_force_eV_per_angstrom": 0.083, "relaxation_settled": true, "thickest_mixed_layer_angstrom": 0.0, "contact_atoms": 96, "contact_atoms_over_3.6_angstrom_from_the_semiconductors": 67, "structure_from_the_learned_potential": {"lattice_angstrom": [[4.358, 8.716, 0.0], [-8.716, 4.358, 0.0], [0.365, 3.848, 44.18]], "species": ["Nb", "Nb", "Nb", "Nb", "Nb", "Nb", "Nb", "Nb", "Au", "Au", "Au", "Au", "Au", "Au", "Au", "Au", "Au", "Au", "Au", "Au", "Au", "Au", "Au", "Au", "Al", "Al", "Al", "Al", "Al", "Al", "Al", "Sb", "Sb", "Sb", "Sb", "Sb", "Ga", "Ga", "Ga", "Ga", "Ga", "Sb", "Sb", "Sb", "Sb", "Sb", "Al", "Al", "Al", "Al", "Al", "Sb", "Sb", "Sb", "Sb", "Sb", "Ga", "Ga", "Ga", "Ga", "Ga", "Sb", "Sb", "Sb", "Sb", "Sb", "Al", "Al", "Al", "Al", "Al", "Sb", "Sb", "Sb", "Sb", "Sb", "Ga", "Ga", "Ga", "Ga", "Ga", "Sb", "Sb", "Sb", "Sb", "Sb", "Al", "Al", "Al", "Al", "Al", "Sb", "Sb", "Sb", "Sb", "Sb", "Ga", "Ga", "Ga", "Ga", "Ga", "Sb", "Sb", "Sb", "Sb", "Sb", "Al", "Al", "Al", "Al", "Al", "Au", "Au", "Au", "Au", "Au", "Au", "Au", "Au", "Au", "Au", "Au", "Au", "Au", "Au", "Au", "Au", "Nb", "Nb", "Nb", "Nb", "Nb", "Nb", "Nb", "Nb", "Nb", "Nb", "Nb", "Nb", "Nb", "Nb", "Nb", "Nb", "Nb", "Nb", "Nb", "Nb", "Nb", "Nb", "Nb", "Nb", "Au", "Au", "Au", "Au", "Au", "Au", "Au", "Au", "Au", "Au", "Au", "Au", "Au", "Au", "Au", "Au", "Nb", "Nb", "Nb", "Nb", "Nb", "Nb", "Nb", "Nb", "Nb", "Nb", "Nb", "Nb", "Nb", "Nb", "Nb", "Nb"], "cartesian_positions_angstrom": [[-7.005, 5.228, -15.49], [2.955, 8.589, -15.474], [0.694, 4.281, -15.463], [-2.531, 3.266, -15.473], [-4.797, 9.562, -15.444], [-1.426, 10.746, -15.448], [-0.312, 7.6, -15.42], [-3.664, 6.417, -15.393], [0.892, 9.812, -13.968], [-4.802, 4.238, -13.965], [-3.674, 11.671, -13.965], [-0.395, 2.124, -13.966], [-5.984, 7.331, -13.947], [-2.585, 8.608, -13.911], [1.851, 6.444, -13.903], [-1.372, 5.46, -13.901], [-3.747, 6.516, -12.368], [-0.267, 7.7, -12.328], [-1.283, 10.573, -12.312], [-7.143, 5.134, -12.266], [-2.652, 3.457, -12.229], [-4.889, 9.304, -12.224], [3.072, 8.543, -12.227], [0.765, 4.362, -12.176], [-3.453, 11.45, -11.407], [-0.609, 2.236, -11.378], [1.091, 9.77, -11.315], [-4.988, 4.246, -11.288], [-1.616, 5.641, -11.268], [2.05, 6.47, -11.035], [-6.265, 7.148, -10.958], [-4.075, 6.552, -9.436], [-0.287, 10.848, -9.326], [-0.02, 6.503, -9.297], [-4.618, 10.906, -9.156], [0.443, 2.227, -9.021], [-4.34, 4.374, -7.782], [-4.328, 8.688, -7.722], [0.002, 0.011, -7.663], [0.001, 4.391, -7.646], [-0.068, 8.692, -7.71], [-6.537, 4.358, -6.152], [2.179, 4.358, -6.152], [2.179, 8.716, -6.152], [-2.179, 4.358, -6.152], [-2.179, 8.716, -6.152], [-2.179, 10.896, -4.608], [-6.537, 6.537, -4.608], [2.179, 6.537, -4.608], [-2.179, 2.179, -4.608], [-2.179, 6.537, -4.608], [-4.358, 2.179, -3.064], [-4.358, 6.537, -3.064], [-4.358, 10.896, -3.064], [0.0, 2.179, -3.064], [0.0, 6.537, -3.064], [-4.358, 4.358, -1.532], [-4.358, 8.716, -1.532], [0.0, 0.0, -1.532], [0.0, 4.358, -1.532], [0.0, 8.716, -1.532], [-6.537, 4.358, 0.0], [2.179, 4.358, 0.0], [2.179, 8.716, 0.0], [-2.179, 4.358, 0.0], [-2.179, 8.716, 0.0], [-2.179, 10.896, 1.544], [-6.537, 6.537, 1.544], [2.179, 6.537, 1.544], [-2.179, 2.179, 1.544], [-2.179, 6.537, 1.544], [-4.358, 2.179, 3.088], [-4.358, 6.537, 3.088], [-4.358, 10.896, 3.088], [0.0, 2.179, 3.088], [0.0, 6.537, 3.088], [-4.358, 4.358, 4.62], [-4.358, 8.716, 4.62], [0.0, 0.0, 4.62], [0.0, 4.358, 4.62], [0.0, 8.716, 4.62], [-6.537, 4.358, 6.152], [2.179, 4.358, 6.152], [2.179, 8.716, 6.152], [-2.179, 4.358, 6.152], [-2.179, 8.716, 6.152], [-2.227, 10.896, 7.7], [-6.562, 6.53, 7.691], [2.195, 6.546, 7.688], [-2.157, 2.177, 7.666], [-2.165, 6.536, 7.708], [0.01, 10.871, 9.158], [-4.378, 6.481, 9.214], [-0.021, 2.143, 9.259], [0.04, 6.574, 9.251], [-4.39, 10.939, 9.3], [-4.458, 8.676, 10.712], [0.076, 4.351, 10.727], [-4.389, 4.257, 10.735], [0.092, 8.787, 10.784], [-0.058, 0.04, 10.929], [-2.2, 8.785, 12.175], [-2.184, 4.623, 12.184], [-6.503, 4.21, 12.366], [-6.543, 8.464, 12.386], [2.131, 8.8, 12.534], [1.76, 6.382, 13.682], [-2.182, 6.795, 13.932], [-5.709, 6.222, 14.002], [-2.92, 10.52, 14.044], [-1.41, 3.169, 14.194], [-4.275, 8.148, 14.988], [-3.526, 4.861, 15.041], [1.93, 9.861, 15.084], [3.631, 7.084, 15.107], [-0.165, 5.725, 15.078], [0.945, 2.892, 15.107], [-0.962, 9.033, 15.153], [-6.44, 3.868, 15.194], [2.237, 4.917, 16.678], [-4.339, 2.588, 16.662], [-5.566, 6.097, 16.678], [-2.227, 6.938, 16.694], [-3.128, 10.197, 16.689], [0.004, 0.571, 16.682], [-1.345, 3.652, 16.703], [1.148, 7.782, 16.703], [-6.523, 3.769, 18.142], [-1.01, 9.072, 18.162], [1.012, 2.753, 18.181], [-2.251, 1.409, 18.17], [-3.404, 4.831, 18.188], [3.394, 7.008, 18.196], [-0.089, 5.764, 18.211], [-4.348, 8.133, 18.219], [-3.231, 10.266, 19.679], [-5.486, 5.93, 19.678], [-0.0, 0.468, 19.67], [1.09, 8.025, 19.682], [2.174, 4.822, 19.686], [-1.16, 3.694, 19.693], [-4.382, 2.609, 19.664], [-2.198, 6.976, 19.687], [-4.368, 8.088, 21.202], [-6.545, 3.725, 21.188], [3.264, 6.987, 21.195], [-0.022, 5.889, 21.198], [1.066, 2.628, 21.195], [-2.198, 1.527, 21.193], [-1.095, 9.163, 21.193], [-3.297, 4.807, 21.197], [-3.272, 10.26, 22.699], [-5.466, 5.901, 22.697], [-0.012, 0.442, 22.695], [1.077, 8.068, 22.699], [2.163, 4.804, 22.696], [-1.114, 3.709, 22.7], [-4.371, 2.626, 22.694], [-2.193, 6.988, 22.698], [-4.37, 8.078, 24.212], [-6.545, 3.715, 24.222], [3.258, 6.976, 24.216], [-0.017, 5.89, 24.208], [1.071, 2.617, 24.211], [-2.193, 1.529, 24.219], [-1.099, 9.17, 24.22], [-3.285, 4.809, 24.211], [-3.277, 10.26, 25.732], [-5.461, 5.893, 25.72], [-0.013, 0.429, 25.724], [1.075, 8.077, 25.715], [2.164, 4.798, 25.71], [-1.107, 3.711, 25.712], [-4.367, 2.636, 25.73], [-2.192, 6.998, 25.713], [-6.545, 3.711, 27.266], [-4.375, 8.086, 27.227], [1.072, 2.58, 27.223], [-2.186, 1.547, 27.251], [3.238, 6.963, 27.244], [-0.017, 5.916, 27.213], [-3.257, 4.834, 27.229], [-1.093, 9.221, 27.254]]}, "structure_relaxed_in_r2scan": {"lattice_angstrom": [[4.358, 8.716, 0.0], [-8.716, 4.358, 0.0], [0.374, 3.847, 44.178]], "species": ["Nb", "Nb", "Nb", "Nb", "Nb", "Nb", "Nb", "Nb", "Au", "Au", "Au", "Au", "Au", "Au", "Au", "Au", "Au", "Au", "Au", "Au", "Au", "Au", "Au", "Au", "Al", "Al", "Al", "Al", "Al", "Al", "Al", "Sb", "Sb", "Sb", "Sb", "Sb", "Ga", "Ga", "Ga", "Ga", "Ga", "Sb", "Sb", "Sb", "Sb", "Sb", "Al", "Al", "Al", "Al", "Al", "Sb", "Sb", "Sb", "Sb", "Sb", "Ga", "Ga", "Ga", "Ga", "Ga", "Sb", "Sb", "Sb", "Sb", "Sb", "Al", "Al", "Al", "Al", "Al", "Sb", "Sb", "Sb", "Sb", "Sb", "Ga", "Ga", "Ga", "Ga", "Ga", "Sb", "Sb", "Sb", "Sb", "Sb", "Al", "Al", "Al", "Al", "Al", "Sb", "Sb", "Sb", "Sb", "Sb", "Ga", "Ga", "Ga", "Ga", "Ga", "Sb", "Sb", "Sb", "Sb", "Sb", "Al", "Al", "Al", "Al", "Al", "Au", "Au", "Au", "Au", "Au", "Au", "Au", "Au", "Au", "Au", "Au", "Au", "Au", "Au", "Au", "Au", "Nb", "Nb", "Nb", "Nb", "Nb", "Nb", "Nb", "Nb", "Nb", "Nb", "Nb", "Nb", "Nb", "Nb", "Nb", "Nb", "Nb", "Nb", "Nb", "Nb", "Nb", "Nb", "Nb", "Nb", "Au", "Au", "Au", "Au", "Au", "Au", "Au", "Au", "Au", "Au", "Au", "Au", "Au", "Au", "Au", "Au", "Nb", "Nb", "Nb", "Nb", "Nb", "Nb", "Nb", "Nb", "Nb", "Nb", "Nb", "Nb", "Nb", "Nb", "Nb", "Nb"], "cartesian_positions_angstrom": [[-7.001, 5.264, -15.493], [2.958, 8.588, -15.476], [0.684, 4.275, -15.464], [-2.555, 3.218, -15.482], [-4.786, 9.592, -15.451], [-1.438, 10.735, -15.468], [-0.32, 7.554, -15.436], [-3.687, 6.4, -15.444], [0.869, 9.763, -13.952], [-4.813, 4.235, -13.952], [-3.652, 11.693, -13.957], [-0.413, 2.146, -13.94], [-5.974, 7.345, -13.923], [-2.589, 8.562, -13.95], [1.84, 6.458, -13.872], [-1.39, 5.446, -13.893], [-3.776, 6.543, -12.344], [-0.334, 7.691, -12.335], [-1.322, 10.502, -12.323], [-7.169, 5.162, -12.273], [-2.686, 3.497, -12.205], [-4.817, 9.345, -12.301], [3.082, 8.56, -12.228], [0.787, 4.38, -12.19], [-3.434, 11.49, -11.401], [-0.643, 2.278, -11.368], [1.096, 9.805, -11.32], [-5.04, 4.218, -11.304], [-1.662, 5.678, -11.224], [2.077, 6.475, -11.051], [-6.248, 7.135, -10.959], [-4.041, 6.55, -9.402], [-0.325, 10.816, -9.307], [0.009, 6.513, -9.316], [-4.603, 10.887, -9.164], [0.448, 2.23, -9.04], [-4.342, 4.36, -7.781], [-4.328, 8.666, -7.717], [0.003, 0.008, -7.664], [0.003, 4.397, -7.647], [-0.053, 8.676, -7.696], [-6.537, 4.358, -6.152], [2.179, 4.358, -6.152], [2.179, 8.716, -6.152], [-2.179, 4.358, -6.152], [-2.179, 8.716, -6.152], [-2.179, 10.896, -4.608], [-6.537, 6.537, -4.608], [2.179, 6.537, -4.608], [-2.179, 2.179, -4.608], [-2.179, 6.537, -4.608], [-4.358, 2.179, -3.064], [-4.358, 6.537, -3.064], [-4.358, 10.896, -3.064], [0.0, 2.179, -3.064], [0.0, 6.537, -3.064], [-4.358, 4.358, -1.532], [-4.358, 8.716, -1.532], [0.0, 0.0, -1.532], [0.0, 4.358, -1.532], [0.0, 8.716, -1.532], [-6.537, 4.358, 0.0], [2.179, 4.358, 0.0], [2.179, 8.716, 0.0], [-2.179, 4.358, 0.0], [-2.179, 8.716, 0.0], [-2.179, 10.896, 1.544], [-6.537, 6.537, 1.544], [2.179, 6.537, 1.544], [-2.179, 2.179, 1.544], [-2.179, 6.537, 1.544], [-4.358, 2.179, 3.088], [-4.358, 6.537, 3.088], [-4.358, 10.896, 3.088], [0.0, 2.179, 3.088], [0.0, 6.537, 3.088], [-4.358, 4.358, 4.62], [-4.358, 8.716, 4.62], [0.0, 0.0, 4.62], [0.0, 4.358, 4.62], [0.0, 8.716, 4.62], [-6.537, 4.358, 6.152], [2.179, 4.358, 6.152], [2.179, 8.716, 6.152], [-2.179, 4.358, 6.152], [-2.179, 8.716, 6.152], [-2.22, 10.894, 7.711], [-6.564, 6.529, 7.696], [2.2, 6.548, 7.693], [-2.158, 2.174, 7.675], [-2.169, 6.534, 7.709], [0.015, 10.859, 9.177], [-4.381, 6.482, 9.219], [-0.023, 2.129, 9.265], [0.038, 6.566, 9.247], [-4.387, 10.938, 9.303], [-4.463, 8.673, 10.721], [0.078, 4.345, 10.716], [-4.39, 4.265, 10.734], [0.091, 8.756, 10.796], [-0.062, 0.025, 10.946], [-2.206, 8.773, 12.182], [-2.177, 4.655, 12.152], [-6.495, 4.209, 12.352], [-6.562, 8.481, 12.392], [2.132, 8.777, 12.55], [1.757, 6.38, 13.776], [-2.187, 6.782, 13.94], [-5.712, 6.218, 14.005], [-2.882, 10.507, 14.057], [-1.428, 3.24, 14.206], [-4.272, 8.156, 15.024], [-3.529, 4.824, 15.085], [1.959, 9.902, 15.067], [3.664, 7.11, 15.122], [-0.187, 5.671, 15.094], [0.954, 2.916, 15.095], [-0.914, 9.055, 15.149], [-6.449, 3.88, 15.178], [2.239, 4.944, 16.631], [-4.354, 2.589, 16.661], [-5.583, 6.081, 16.662], [-2.205, 6.959, 16.661], [-3.111, 10.215, 16.678], [0.007, 0.592, 16.666], [-1.31, 3.617, 16.716], [1.153, 7.823, 16.661], [-6.527, 3.775, 18.143], [-1.029, 9.093, 18.159], [1.053, 2.748, 18.177], [-2.25, 1.414, 18.168], [-3.36, 4.814, 18.167], [3.363, 7.024, 18.191], [-0.063, 5.796, 18.193], [-4.353, 8.128, 18.183], [-3.247, 10.267, 19.669], [-5.473, 5.915, 19.666], [-0.007, 0.46, 19.682], [1.086, 8.05, 19.679], [2.177, 4.818, 19.684], [-1.131, 3.703, 19.688], [-4.383, 2.617, 19.68], [-2.204, 6.97, 19.673], [-4.367, 8.076, 21.19], [-6.554, 3.713, 21.196], [3.248, 6.982, 21.196], [-0.006, 5.901, 21.193], [1.081, 2.619, 21.199], [-2.197, 1.552, 21.202], [-1.105, 9.166, 21.193], [-3.285, 4.798, 21.197], [-3.281, 10.256, 22.689], [-5.46, 5.896, 22.684], [-0.016, 0.449, 22.692], [1.078, 8.082, 22.692], [2.166, 4.803, 22.693], [-1.1, 3.718, 22.692], [-4.376, 2.621, 22.698], [-2.191, 6.978, 22.683], [-4.369, 8.071, 24.205], [-6.551, 3.715, 24.211], [3.254, 6.989, 24.212], [-0.009, 5.902, 24.201], [1.08, 2.621, 24.21], [-2.19, 1.541, 24.219], [-1.11, 9.161, 24.216], [-3.285, 4.801, 24.208], [-3.282, 10.255, 25.712], [-5.46, 5.888, 25.703], [-0.012, 0.445, 25.713], [1.072, 8.087, 25.707], [2.172, 4.817, 25.691], [-1.098, 3.717, 25.689], [-4.375, 2.62, 25.716], [-2.194, 6.974, 25.693], [-6.545, 3.706, 27.23], [-4.383, 8.067, 27.222], [1.081, 2.601, 27.214], [-2.18, 1.546, 27.248], [3.239, 6.974, 27.236], [-0.017, 5.904, 27.208], [-3.262, 4.818, 27.22], [-1.103, 9.192, 27.239]]}}, {"contact_face": "(001)", "contact_strains_percent": [-4.5, -4.5], "area_angstrom2": 95.0, "formula": "Al27Au54Ga21Nb54Sb40", "electron_barrier_eV": 0.52, "hole_barrier_eV": 0.33, "interface_energy_J_per_m2": 0.73, "rough_electron_barriers_at_the_semiconductors_upper_and_lower_faces_from_the_field_in_its_middle_eV": [0.6, 0.44], "k_mesh": [4, 4, 1], "largest_force_eV_per_angstrom": 0.021, "relaxation_settled": true, "thickest_mixed_layer_angstrom": 2.1, "contact_atoms": 108, "contact_atoms_over_3.6_angstrom_from_the_semiconductors": 68, "structure_from_the_learned_potential": {"lattice_angstrom": [[4.358, 8.716, 0.0], [-8.716, 4.358, 0.0], [-0.996, 4.739, 46.097]], "species": ["Nb", "Nb", "Nb", "Nb", "Nb", "Nb", "Nb", "Nb", "Nb", "Au", "Au", "Au", "Au", "Au", "Au", "Au", "Au", "Au", "Al", "Al", "Al", "Al", "Al", "Al", "Au", "Au", "Au", "Au", "Au", "Au", "Au", "Au", "Au", "Sb", "Sb", "Sb", "Sb", "Sb", "Ga", "Ga", "Ga", "Ga", "Ga", "Sb", "Sb", "Sb", "Sb", "Sb", "Al", "Al", "Al", "Al", "Al", "Sb", "Sb", "Sb", "Sb", "Sb", "Ga", "Ga", "Ga", "Ga", "Ga", "Sb", "Sb", "Sb", "Sb", "Sb", "Al", "Al", "Al", "Al", "Al", "Sb", "Sb", "Sb", "Sb", "Sb", "Ga", "Ga", "Ga", "Ga", "Ga", "Sb", "Sb", "Sb", "Sb", "Sb", "Al", "Al", "Al", "Al", "Al", "Sb", "Sb", "Sb", "Sb", "Sb", "Ga", "Ga", "Ga", "Ga", "Ga", "Sb", "Sb", "Sb", "Sb", "Sb", "Au", "Al", "Al", "Al", "Al", "Ga", "Al", "Au", "Au", "Au", "Au", "Au", "Au", "Au", "Au", "Al", "Au", "Au", "Au", "Au", "Au", "Au", "Au", "Au", "Au", "Nb", "Nb", "Nb", "Nb", "Nb", "Nb", "Nb", "Nb", "Nb", "Nb", "Nb", "Nb", "Nb", "Nb", "Nb", "Nb", "Nb", "Nb", "Nb", "Nb", "Nb", "Nb", "Nb", "Nb", "Nb", "Nb", "Nb", "Au", "Au", "Au", "Au", "Au", "Au", "Au", "Au", "Au", "Au", "Au", "Au", "Au", "Au", "Au", "Au", "Au", "Au", "Nb", "Nb", "Nb", "Nb", "Nb", "Nb", "Nb", "Nb", "Nb", "Nb", "Nb", "Nb", "Nb", "Nb", "Nb", "Nb", "Nb", "Nb"], "cartesian_positions_angstrom": [[2.134, 4.605, -15.608], [-4.867, 4.717, -15.593], [-2.086, 10.491, -15.619], [0.826, 9.049, -15.599], [-3.602, 7.647, -15.576], [0.749, 1.827, -15.571], [-2.062, 3.332, -15.571], [-0.563, 6.063, -15.562], [3.782, 7.766, -15.532], [-4.431, 9.863, -14.014], [-2.745, 5.605, -13.853], [-5.824, 6.794, -13.867], [-6.936, 4.041, -13.902], [1.678, 6.882, -13.858], [-4.275, 2.418, -13.875], [-1.307, 8.235, -13.881], [-1.511, 1.252, -13.759], [0.052, 3.834, -13.545], [-2.349, 10.391, -12.632], [-6.375, 8.971, -12.388], [-0.329, 6.117, -12.369], [0.592, 1.502, -12.324], [0.842, 8.92, -12.389], [-2.308, 3.563, -12.269], [-4.58, 12.137, -12.091], [-4.732, 4.532, -12.017], [-3.938, 7.976, -12.016], [-1.352, 8.707, -11.015], [1.867, 6.685, -10.906], [-2.294, 5.797, -10.855], [-6.365, 6.804, -10.855], [-1.948, 1.496, -10.838], [-2.183, 11.61, -10.474], [-4.201, 2.106, -9.336], [-4.569, 10.999, -9.297], [0.166, 2.159, -9.266], [-0.178, 6.473, -9.198], [-4.293, 6.547, -9.183], [-4.354, 4.309, -7.707], [-4.344, 8.784, -7.729], [0.013, 0.012, -7.694], [-0.006, 4.292, -7.686], [-0.034, 8.727, -7.687], [-6.537, 4.358, -6.152], [2.179, 4.358, -6.152], [2.179, 8.716, -6.152], [-2.179, 4.358, -6.152], [-2.179, 8.716, -6.152], [-2.179, 10.896, -4.608], [-6.537, 6.537, -4.608], [2.179, 6.537, -4.608], [-2.179, 2.179, -4.608], [-2.179, 6.537, -4.608], [-4.358, 2.179, -3.064], [-4.358, 6.537, -3.064], [-4.358, 10.896, -3.064], [0.0, 2.179, -3.064], [0.0, 6.537, -3.064], [-4.358, 4.358, -1.532], [-4.358, 8.716, -1.532], [0.0, 0.0, -1.532], [0.0, 4.358, -1.532], [0.0, 8.716, -1.532], [-6.537, 4.358, 0.0], [2.179, 4.358, 0.0], [2.179, 8.716, 0.0], [-2.179, 4.358, 0.0], [-2.179, 8.716, 0.0], [-2.179, 10.896, 1.544], [-6.537, 6.537, 1.544], [2.179, 6.537, 1.544], [-2.179, 2.179, 1.544], [-2.179, 6.537, 1.544], [-4.358, 2.179, 3.088], [-4.358, 6.537, 3.088], [-4.358, 10.896, 3.088], [0.0, 2.179, 3.088], [0.0, 6.537, 3.088], [-4.358, 4.358, 4.62], [-4.358, 8.716, 4.62], [0.0, 0.0, 4.62], [0.0, 4.358, 4.62], [0.0, 8.716, 4.62], [-6.537, 4.358, 6.152], [2.179, 4.358, 6.152], [2.179, 8.716, 6.152], [-2.179, 4.358, 6.152], [-2.179, 8.716, 6.152], [-2.184, 10.896, 7.704], [-6.565, 6.531, 7.701], [2.188, 6.544, 7.673], [-2.176, 2.179, 7.713], [-2.192, 6.535, 7.675], [0.002, 6.548, 9.183], [-4.365, 6.518, 9.213], [-4.377, 10.92, 9.238], [-4.364, 2.193, 9.257], [-0.004, 2.133, 9.288], [-4.388, 8.707, 10.712], [0.018, 4.393, 10.72], [0.071, 8.689, 10.752], [-4.385, 4.389, 10.815], [-4.372, 13.022, 10.901], [-2.164, 8.854, 12.175], [-6.546, 8.581, 12.254], [-2.145, 4.382, 12.24], [2.141, 8.634, 12.421], [-6.536, 4.359, 12.439], [-2.229, 6.623, 13.706], [-2.243, 2.213, 13.795], [-1.732, 10.89, 14.032], [-7.046, 6.568, 14.056], [-6.074, 9.619, 14.673], [0.043, 6.451, 14.853], [-3.252, 8.563, 14.952], [2.206, 7.855, 15.1], [-0.775, 8.786, 15.717], [-3.965, 10.905, 15.29], [-0.482, 1.503, 15.394], [-4.026, 2.728, 15.458], [-6.582, 4.427, 15.615], [-5.122, 7.061, 15.694], [0.578, 4.117, 15.713], [-3.137, 5.106, 15.452], [-1.781, 3.716, 17.331], [-5.941, 9.516, 17.416], [1.455, 9.484, 17.371], [-1.698, 10.918, 17.481], [-0.206, 6.501, 17.479], [-3.032, 8.04, 17.513], [-4.596, 12.448, 17.483], [-4.512, 5.012, 17.591], [-7.39, 6.461, 17.561], [-3.799, 2.823, 19.158], [-0.916, 1.529, 19.159], [-6.751, 4.309, 19.17], [-0.809, 8.755, 19.072], [2.002, 7.304, 19.111], [-3.843, 10.216, 19.171], [-2.342, 5.805, 19.157], [0.534, 4.334, 19.063], [-5.223, 7.304, 19.121], [-1.629, 10.887, 20.765], [1.282, 9.446, 20.792], [-4.547, 12.375, 20.763], [-3.061, 8.012, 20.715], [-0.164, 6.551, 20.722], [-5.996, 9.46, 20.718], [-4.538, 5.084, 20.729], [-1.627, 3.649, 20.747], [-7.427, 6.556, 20.743], [-3.819, 2.921, 22.389], [-0.892, 1.481, 22.387], [-6.701, 4.37, 22.376], [-0.919, 8.711, 22.389], [1.992, 7.253, 22.376], [-3.807, 10.156, 22.378], [-2.356, 5.84, 22.333], [0.567, 4.378, 22.35], [-5.246, 7.283, 22.343], [-1.632, 10.903, 23.991], [1.278, 9.446, 23.972], [-4.534, 12.355, 23.96], [-3.09, 7.98, 24.009], [-0.186, 6.527, 23.991], [-5.988, 9.436, 23.988], [-4.521, 5.116, 23.969], [-1.622, 3.673, 23.954], [-7.418, 6.562, 23.956], [-3.788, 2.927, 25.664], [-0.89, 1.48, 25.642], [-6.714, 4.391, 25.66], [-0.888, 8.725, 25.675], [2.012, 7.276, 25.674], [-3.817, 10.194, 25.675], [-2.362, 5.794, 25.703], [0.55, 4.338, 25.687], [-5.282, 7.252, 25.701], [-1.623, 10.936, 27.269], [1.306, 9.472, 27.287], [-4.529, 12.389, 27.286], [-3.092, 8.002, 27.258], [-0.163, 6.523, 27.274], [-5.988, 9.452, 27.289], [-4.546, 5.073, 27.318], [-1.617, 3.62, 27.319], [-7.456, 6.534, 27.331], [-3.79, 10.207, 28.877], [-0.918, 8.714, 28.811], [2.0, 7.259, 28.902], [-5.245, 7.279, 28.91], [-2.364, 5.838, 28.885], [0.57, 4.383, 28.939], [-6.718, 4.344, 28.944], [-3.788, 2.909, 28.938], [-0.927, 1.473, 28.952]]}, "structure_relaxed_in_r2scan": {"lattice_angstrom": [[4.358, 8.716, 0.0], [-8.716, 4.358, 0.0], [-0.978, 4.734, 45.88]], "species": ["Nb", "Nb", "Nb", "Nb", "Nb", "Nb", "Nb", "Nb", "Nb", "Au", "Au", "Au", "Au", "Au", "Au", "Au", "Au", "Au", "Al", "Al", "Al", "Al", "Al", "Al", "Au", "Au", "Au", "Au", "Au", "Au", "Au", "Au", "Au", "Sb", "Sb", "Sb", "Sb", "Sb", "Ga", "Ga", "Ga", "Ga", "Ga", "Sb", "Sb", "Sb", "Sb", "Sb", "Al", "Al", "Al", "Al", "Al", "Sb", "Sb", "Sb", "Sb", "Sb", "Ga", "Ga", "Ga", "Ga", "Ga", "Sb", "Sb", "Sb", "Sb", "Sb", "Al", "Al", "Al", "Al", "Al", "Sb", "Sb", "Sb", "Sb", "Sb", "Ga", "Ga", "Ga", "Ga", "Ga", "Sb", "Sb", "Sb", "Sb", "Sb", "Al", "Al", "Al", "Al", "Al", "Sb", "Sb", "Sb", "Sb", "Sb", "Ga", "Ga", "Ga", "Ga", "Ga", "Sb", "Sb", "Sb", "Sb", "Sb", "Au", "Al", "Al", "Al", "Al", "Ga", "Al", "Au", "Au", "Au", "Au", "Au", "Au", "Au", "Au", "Al", "Au", "Au", "Au", "Au", "Au", "Au", "Au", "Au", "Au", "Nb", "Nb", "Nb", "Nb", "Nb", "Nb", "Nb", "Nb", "Nb", "Nb", "Nb", "Nb", "Nb", "Nb", "Nb", "Nb", "Nb", "Nb", "Nb", "Nb", "Nb", "Nb", "Nb", "Nb", "Nb", "Nb", "Nb", "Au", "Au", "Au", "Au", "Au", "Au", "Au", "Au", "Au", "Au", "Au", "Au", "Au", "Au", "Au", "Au", "Au", "Au", "Nb", "Nb", "Nb", "Nb", "Nb", "Nb", "Nb", "Nb", "Nb", "Nb", "Nb", "Nb", "Nb", "Nb", "Nb", "Nb", "Nb", "Nb"], "cartesian_positions_angstrom": [[2.215, 4.621, -15.562], [-4.909, 4.696, -15.515], [-2.09, 10.489, -15.553], [0.77, 9.025, -15.554], [-3.604, 7.653, -15.528], [0.782, 1.777, -15.518], [-2.125, 3.293, -15.56], [-0.6, 6.111, -15.568], [3.753, 7.709, -15.505], [-4.394, 9.908, -13.88], [-2.753, 5.585, -13.812], [-5.817, 6.789, -13.774], [-6.972, 4.021, -13.791], [1.671, 6.844, -13.829], [-4.297, 2.353, -13.793], [-1.34, 8.173, -13.756], [-1.546, 1.249, -13.757], [0.024, 3.871, -13.683], [-2.279, 10.374, -12.517], [-6.404, 8.939, -12.307], [-0.325, 6.041, -12.285], [0.504, 1.604, -12.258], [0.814, 8.881, -12.279], [-2.262, 3.585, -12.197], [-4.7, 12.224, -12.051], [-4.734, 4.529, -12.027], [-3.932, 7.958, -11.944], [-1.39, 8.686, -10.861], [1.823, 6.663, -10.86], [-2.316, 5.791, -10.797], [-6.371, 6.733, -10.813], [-1.934, 1.5, -10.796], [-2.229, 11.771, -10.466], [-4.244, 2.102, -9.386], [-4.559, 10.986, -9.303], [0.171, 2.144, -9.23], [-0.209, 6.469, -9.153], [-4.311, 6.549, -9.136], [-4.357, 4.286, -7.704], [-4.338, 8.787, -7.72], [0.008, -0.022, -7.68], [0.0, 4.285, -7.67], [-0.034, 8.745, -7.69], [-6.537, 4.358, -6.152], [2.179, 4.358, -6.152], [2.179, 8.716, -6.152], [-2.179, 4.358, -6.152], [-2.179, 8.716, -6.152], [-2.179, 10.896, -4.608], [-6.537, 6.537, -4.608], [2.179, 6.537, -4.608], [-2.179, 2.179, -4.608], [-2.179, 6.537, -4.608], [-4.358, 2.179, -3.064], [-4.358, 6.537, -3.064], [-4.358, 10.896, -3.064], [0.0, 2.179, -3.064], [0.0, 6.537, -3.064], [-4.358, 4.358, -1.532], [-4.358, 8.716, -1.532], [0.0, 0.0, -1.532], [0.0, 4.358, -1.532], [0.0, 8.716, -1.532], [-6.537, 4.358, 0.0], [2.179, 4.358, 0.0], [2.179, 8.716, 0.0], [-2.179, 4.358, 0.0], [-2.179, 8.716, 0.0], [-2.179, 10.896, 1.544], [-6.537, 6.537, 1.544], [2.179, 6.537, 1.544], [-2.179, 2.179, 1.544], [-2.179, 6.537, 1.544], [-4.358, 2.179, 3.088], [-4.358, 6.537, 3.088], [-4.358, 10.896, 3.088], [0.0, 2.179, 3.088], [0.0, 6.537, 3.088], [-4.358, 4.358, 4.62], [-4.358, 8.716, 4.62], [0.0, 0.0, 4.62], [0.0, 4.358, 4.62], [0.0, 8.716, 4.62], [-6.537, 4.358, 6.152], [2.179, 4.358, 6.152], [2.179, 8.716, 6.152], [-2.179, 4.358, 6.152], [-2.179, 8.716, 6.152], [-2.177, 10.895, 7.718], [-6.556, 6.534, 7.712], [2.201, 6.546, 7.677], [-2.169, 2.18, 7.721], [-2.184, 6.537, 7.682], [0.016, 6.567, 9.182], [-4.354, 6.545, 9.225], [-4.372, 10.924, 9.255], [-4.351, 2.206, 9.274], [-0.002, 2.139, 9.302], [-4.382, 8.722, 10.749], [0.029, 4.417, 10.705], [0.065, 8.696, 10.768], [-4.379, 4.414, 10.815], [-4.365, 13.026, 10.914], [-2.144, 8.889, 12.208], [-6.562, 8.584, 12.271], [-2.132, 4.41, 12.22], [2.146, 8.692, 12.435], [-6.528, 4.367, 12.442], [-2.308, 6.64, 13.716], [-2.231, 2.275, 13.809], [-1.751, 10.916, 14.041], [-7.052, 6.552, 14.047], [-6.074, 9.587, 14.683], [0.007, 6.458, 14.821], [-3.283, 8.63, 14.991], [2.151, 7.914, 15.086], [-0.828, 8.72, 15.797], [-4.029, 10.979, 15.19], [-0.462, 1.514, 15.39], [-4.047, 2.662, 15.447], [-6.604, 4.417, 15.733], [-5.118, 7.041, 15.649], [0.523, 4.16, 15.749], [-3.224, 5.035, 15.374], [-1.792, 3.694, 17.317], [-5.92, 9.47, 17.389], [1.406, 9.44, 17.393], [-1.682, 10.876, 17.452], [-0.197, 6.466, 17.459], [-3.09, 7.981, 17.507], [-4.616, 12.415, 17.461], [-4.482, 5.054, 17.582], [-7.378, 6.506, 17.529], [-3.818, 2.837, 19.142], [-0.916, 1.51, 19.123], [-6.737, 4.307, 19.129], [-0.848, 8.7, 19.088], [2.0, 7.254, 19.108], [-3.831, 10.157, 19.152], [-2.325, 5.784, 19.18], [0.532, 4.336, 19.095], [-5.239, 7.277, 19.164], [-1.634, 10.872, 20.688], [1.282, 9.43, 20.683], [-4.54, 12.344, 20.668], [-3.068, 7.975, 20.704], [-0.163, 6.521, 20.694], [-5.989, 9.43, 20.687], [-4.538, 5.06, 20.704], [-1.632, 3.621, 20.693], [-7.435, 6.527, 20.688], [-3.815, 2.884, 22.262], [-0.897, 1.441, 22.25], [-6.726, 4.341, 22.256], [-0.891, 8.702, 22.266], [2.013, 7.252, 22.245], [-3.811, 10.154, 22.256], [-2.346, 5.798, 22.268], [0.559, 4.349, 22.258], [-5.261, 7.253, 22.272], [-1.633, 10.884, 23.884], [1.289, 9.428, 23.883], [-4.538, 12.338, 23.885], [-3.077, 7.982, 23.887], [-0.163, 6.525, 23.885], [-5.989, 9.433, 23.887], [-4.537, 5.067, 23.875], [-1.623, 3.613, 23.876], [-7.439, 6.526, 23.88], [-3.795, 2.898, 25.594], [-0.9, 1.454, 25.606], [-6.712, 4.355, 25.598], [-0.896, 8.703, 25.594], [2.006, 7.249, 25.608], [-3.811, 10.163, 25.6], [-2.352, 5.792, 25.592], [0.551, 4.342, 25.609], [-5.262, 7.245, 25.598], [-1.624, 10.884, 27.212], [1.28, 9.434, 27.216], [-4.533, 12.348, 27.229], [-3.08, 7.974, 27.209], [-0.173, 6.521, 27.233], [-5.981, 9.435, 27.236], [-4.53, 5.065, 27.225], [-1.626, 3.629, 27.248], [-7.438, 6.532, 27.236], [-3.797, 10.182, 28.78], [-0.905, 8.691, 28.767], [2.01, 7.242, 28.8], [-5.259, 7.251, 28.784], [-2.365, 5.812, 28.797], [0.571, 4.354, 28.821], [-6.72, 4.337, 28.788], [-3.785, 2.887, 28.795], [-0.909, 1.456, 28.805]]}}], "notes_on_the_results": {"notes": ["in 1 of its 2 cells the two crystals have mixed, so the interface isn't abrupt: the barrier there is that of the mixed layer found, and not of the contact's own crystal and face, and the interface energy includes the heat of that reaction, as far as this thin cell and short search let it go", "the search could add or remove atoms at the chemical potentials given, as if from a reservoir, and the interface energy includes what that gained; had the two crystals been their only source, with pure elements left over or the alloy's proportions shifted, the same cells would give 1.29 J/m², or less if those elements reacted in turn", "along (001) this ordered alloy is a stack of pure planes, and the search tried only three of each face's four endings, so which parent compound's layer meets the contact, and a surplus of up to a plane, may come from that limit or from only a slight preference"]}, "run_times": ["structure search with the learned potential PET-MAD, 2 runs (183 to 196 atoms): 750 to 792 s each on 16 vCPUs (Intel Xeon).", "r²SCAN relaxation in our DFT code, 2 runs (183 to 196 atoms): 159 to 398 s each on 60 vCPUs (AMD EPYC).", "r²SCAN single point in our DFT code (183 atoms): 925 s on 60 vCPUs (AMD EPYC).", "r²SCAN single point in our DFT code (196 atoms): 594 s on 60 vCPUs (Intel Xeon)."]}